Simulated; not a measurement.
{"formula": "CrFe2Pd9", "space_group": "P4/mmm", "property": "relaxed structure and formation energy", "method": {"name": "r²SCAN", "program": "dft", "known_error": "On magnetic metals in our tests, it missed measured formation enthalpies by 0.08 eV per atom and volumes by 2% on average. Its competing phases and elements may have used any of our builds. Put on one zero, their energies agreed within 0.13 meV per atom in nine of ten, but about one magnetic run in fifty ended in another state."}, "notes": ["A learned potential took the relaxation's first steps, and DFT finished it. No distortion of lower symmetry was looked for, except any that an order of spins or orbitals brings, so the crystal may be unstable against one.", "The hull is built from a list of measured and predicted phases of these elements, in the same method. Most of those were relaxed by a learned potential and then loosely by DFT, which in a few left the potential's cell as it was.", "In our tests the cohesive energies of 22 transition metals missed by 0.4 eV per atom on average, and a compound carries its elements' errors in proportion.", "The states at the Fermi level are averaged over about 0.1 eV.", "A label such as Pd1 counts that element's sites, in the structure's order.", "Our list of phases has no other structure of this formula, so none was compared.", "r²SCAN puts the magnetic metals Cr, Fe and Co too low in energy beside many of their compounds, so one that has been made can seem unstable, most of all where that element is among its competing phases. In our tests, the formation energies of CoSb, Co₂P, Zr₂Co, HfCo₂, FeGe, FeSi and Cr₃Si lay about 0.1 to 0.2 eV per atom above measured ones, but those of Pt's alloys with Cr or Fe (CrPt₃, FePt, FePt₃ and Fe₃Pt) lay about as far below.", "r²SCAN can give a metal moments that are too large, or that the real one lacks, and can choose the wrong order."], "caution": "Some of these results are doubtful; see the notes after them.", "values": {"formation_energy_eV_per_atom": -0.143, "energy_above_hull_meV_per_atom": 16, "cohesive_energy_eV_per_atom": 4.29, "band_gap_eV": 0.0, "states_at_fermi_level_per_eV_per_atom": 0.78, "unenhanced_sommerfeld_coefficient_mJ_per_K2_per_mol_of_atoms": 1.85, "density_g_per_cm3": 10.68, "volume_Å3_per_atom": 14.54, "magnetic_order": "ferrimagnetic", "kind_of_order_is_decided_in_this_method": false, "net_moment_μB_per_formula_unit": 5.46, "dimensions_of_bonding": 3, "is_polar": false, "nearest_neighbours_Å": {"Fe–Pd": 2.7, "Pd–Pd": 2.71, "Cr–Pd": 2.74}, "neighbours": {"Cr": "12 Pd (4 at 2.74 and 8 at 2.78 Å) [cuboctahedron]", "Fe": "12 Pd (4 at 2.70 and 8 at 2.74 Å) [cuboctahedron]", "Pd1": "4 Cr at 2.74 Å and 8 Pd at 2.78 Å [cuboctahedron]", "Pd2": "8 Pd (4 at 2.72 and 4 at 2.74 Å) and 4 Fe at 2.74 Å [cuboctahedron]", "Pd3": "8 Pd (4 at 2.71 and 4 at 2.72 Å) and 4 Fe at 2.74 Å [cuboctahedron]", "Pd4": "2 Fe at 2.70 Å, 8 Pd (2 at 2.71, 4 at 2.74 and 2 at 2.78 Å) and 2 Cr at 2.78 Å [cuboctahedron]"}, "shortest_distances_of_other_pairs_Å": {"Cr–Fe": 3.87, "Fe–Fe": 3.87, "Cr–Cr": 3.88}, "lowest_mixture_of_other_formulas": [{"formula": "Fe2Pd7", "space_group": "Fmmm", "share_of_atoms": 0.5, "formation_energy_eV_per_atom": -0.157, "structure_is_by_analogy": true}, {"formula": "CrPd3", "space_group": "Pm-3m", "share_of_atoms": 0.333, "formation_energy_eV_per_atom": -0.161, "structure_is_from": "the Materials Project"}, {"formula": "FePd2", "space_group": "I4/mmm", "share_of_atoms": 0.167, "formation_energy_eV_per_atom": -0.161, "structure_is_from": "Alexandria"}], "energy_above_that_mixture_meV_per_atom": 16}, "structure": {"cell": {"a": 3.876, "c": 11.608}, "sites": [["Cr", "1a", 0, 0, 0], ["Fe", "2g", 0, 0, 0.3333], ["Pd", "1c", 0.5, 0.5, 0], ["Pd", "2e", 0, 0.5, 0.5], ["Pd", "2h", 0.5, 0.5, 0.3351], ["Pd", "4i", 0, 0.5, 0.1715]], "relaxed_in": "r²SCAN", "before_relaxation": {"source": "a calculated one from the Alexandria database", "space_group": "P4/mmm", "cell": {"a": 3.896, "c": 11.705}, "sites": [["Cr", "1a", 0, 0, 0], ["Fe", "2g", 0, 0, 0.3331], ["Pd", "1c", 0.5, 0.5, 0], ["Pd", "2e", 0, 0.5, 0.5], ["Pd", "2h", 0.5, 0.5, 0.3346], ["Pd", "4i", 0, 0.5, 0.1687]]}}, "notes_on_the_results": {"notes": ["The formation energy is relative to antiferromagnetic bcc Cr, ferromagnetic bcc Fe and fcc Pd (ferromagnetic in r²SCAN, unlike the real metal; the moments lower that metal by about 10 meV per Pd atom).", "The magnetic order is undecided, since the lowest states are too close to rank with confidence."]}, "run_times": {"relaxation_and_ground_state": ["The learned potential PET-OMat, first guess at the structure, which DFT may not use (12 atoms): 10 s on 4 vCPUs (AMD EPYC).", "r²SCAN single point, 8 runs (12 atoms, spin-polarised): from 14 s (50 k-points) to 27 s (256 k-points, light settings) on 4 vCPUs (AMD EPYC), summing to 2.9 min.", "r²SCAN single point, 13 runs (spin-polarised): from 12 s (24 atoms, 128 k-points, light settings) to 60 s (48 atoms, 64 k-points, light settings) on 16 vCPUs (AMD EPYC), summing to 4.4 min.", "r²SCAN relaxation, 2 runs (12 atoms, 256 k-points, spin-polarised, 5 steps): 12 to 18 s each on 16 vCPUs (AMD EPYC).", "r²SCAN single point with band energies (12 atoms, 486 k-points, bands at 126 k-points, spin-polarised): 26 s on 16 vCPUs (AMD EPYC).", "Together these used 98 vCPU-minutes."]}}